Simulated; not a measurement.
{"formula": "CaAu2O4", "space_group": "I4_1/a", "property": "point defect", "of": {"defect": "interstitial H"}, "method": {"name": "DD-RSH-CAM supercell at one k-point, with the atoms held where r²SCAN left them after a search in PBEsol, and corrected for its size", "program": "VASP 6.6.1, with our DFT code for the band gap and the permittivities, and pydefect 0.10.1 for the correction", "known_error": "This sort of defect wasn't checked systematically, but donors' levels deeper than 0.1 eV were 0.4 eV from measured ones on average, and anion vacancies' 0.2 eV."}, "notes": ["Charges from +1 to −1 were calculated, in a supercell of 70 atoms whose images lie 10.1 Å apart. There, at one mean-value k-point, away from Γ, VASP relaxed twelve defect structures with PBEsol, and then, with r²SCAN, the best at each charge that the defect held. A relaxation stops, often at its first step in the second functional, once it is predicted to gain under 4 meV more in the first or 8 meV in the second, and that gain is counted. One that runs out of steps may have up to 50 meV left. The size correction (after Kumagai and Oba) uses a static permittivity of 9.5 to 11.8 by axis.", "Only its likeliest places were calculated, so a lower one may have been missed. Only the nearest neighbours are listed, so longer bonds may be left out.", "The remaining notes are on the crystal's structure and ground state.", "The measured crystal that matches it was made under high pressure, and may be only metastable at normal pressure.", "In our tests on compounds of Rh, Ir, Pd, Pt or Au with oxygen or a halogen, the gap in r²SCAN was typically 30 to 50% narrower than HSE06's, which may itself be too wide.", "With spin–orbit coupling a gap in r²SCAN is usually too narrow, so it needn't be nearer the real one than the gap without."], "caution": "Some of these results are doubtful; see the notes after them.", "values": {"host_band_gap_eV": 4.16, "stable_charges": [1, 0], "further_charges_may_be_stable": true, "transition_levels": [{"charges": "+1/0", "above_valence_band_eV": 2.8, "below_conduction_band_eV": 1.36}]}, "structure": {"origin_choice": 2, "cell": {"a": 6.012, "c": 10.07}, "sites": [["Ca", "4a", 0, 0.25, 0.125], ["Au", "8d", 0, 0, 0.5], ["O", "16f", 0.1564, 0.0445, 0.3256]], "relaxed_in": "r²SCAN", "starting_structure": "a measured one from the Crystallography Open Database"}, "ground_state": {"method": "r²SCAN", "program": "our DFT code", "energy_above_hull_meV_per_atom": 0, "magnetic_order": "none"}, "notes_on_the_results": {"notes": ["VASP then ran DD-RSH-CAM on three of the defect's structures and on the perfect cell, with the atoms held. Those are the states that were stable in r²SCAN or might become so, and the hybrid hasn't tested any other charge. The valence-band top is the perfect cell's highest level, moved by r²SCAN's step from its k-point to the true top, and the gap of 4.2 eV is DD-RSH-CAM's by our DFT code. These values leave out spin–orbit coupling, which narrows the ground state's gap by 0.15 eV. DD-RSH-CAM's share of exact exchange falls from 100% at short range to 16% at long range, which is the inverse of the crystal's electronic permittivity, and is half way between at 0.3 Å. Where a band edge is made of d levels whose shell isn't full, DD-RSH-CAM's gap can be far too wide: by 1 to 3 eV in the monoxides from MnO to NiO (Liu et al., 2020, J. Phys.: Condens. Matter 32, 015502). In our tests it is 0.7 eV too wide in TiO₂, whose shell is empty, and in LiCoO₂, whose cobalt has no moment, it is 6.5 eV where HSE06 gives 4.2.", "A charge of −1 isn't counted, since its last carriers may belong to the host, and stay near the defect only in so small a cell. But it may be a real state of the defect.", "As the Fermi level rises through the gap, the defect's charge seems to go from +1 to 0, then −1. (+1/0) lies 2.80 eV above the valence-band top and 1.36 eV below the conduction-band bottom. (0/−1) isn't settled, and came out 3.58 eV above the valence-band top and 0.58 eV below the conduction-band bottom.", "Counting from the valence-band top, the study from r²SCAN's energies, in HSE06's gap of 3.4 eV, has (+1/0) at 2.31 eV. That puts (+1/0) 1.04 eV below HSE06's conduction-band bottom.", "At a charge of +1, it has 1 O at 0.98 Å. At a charge of 0, with one unpaired electron and 79% of the atoms' spin on one Au and one O, it has 1 O at 1.01 Å. At a charge of −1, it has 1 O at 1.00 Å."]}, "run_times": {"this_property": ["Our DFT code, r²SCAN DFPT permittivity and Born charges with their ground state (14 atoms, 75 k-points, further k-points of its own for the field's response): 10 s on 16 vCPUs (AMD EPYC).", "Our DFT code, RPA@r²SCAN dielectric matrix at one q-point with its ground state (14 atoms, 4 k-points, 759 empty bands, 150 eV screening cutoff): 15 s on 16 vCPUs (AMD EPYC).", "Our DFT code, DD-RSH-CAM single point (14 atoms, 4×4×4 k-mesh): 48 s on 16 vCPUs (AMD EPYC).", "Our DFT code, DD-RSH-CAM's screened stand-in single point with band energies (14 atoms, 4×4×4 k-mesh, bands at 1 k-point): 2.0 min on 16 vCPUs (AMD EPYC).", "Our DFT code, r²SCAN single point (14 atoms, 4×4×4 k-mesh): 8 s on 4 vCPUs (AMD EPYC).", "Our DFT code, HSE06 single point with band energies (14 atoms, 4×4×4 k-mesh, bands at 1 k-point): 33 s on 16 vCPUs (AMD EPYC).", "Our DFT code, r²SCAN single point with band energies (14 atoms, 5×5×5 k-mesh, bands at 4 k-points): 9 s on 4 vCPUs (AMD EPYC).", "Our DFT code, r²SCAN DFPT Γ-point phonons, permittivity and Born charges with their ground state (14 atoms, 75 k-points, further k-points of its own for the field's response): 26 s on 16 vCPUs (AMD EPYC).", "pydefect, finite-size charge corrections, 14 runs: 2 s each on 4 vCPUs, summing to 28 s.", "Its runs, timed or not, include those on the perfect crystal, and the semilocal search for the defect's structures."]}}